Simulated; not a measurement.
{"material": "amorphous Ge₁₃Te₆₀Se₂₇", "family": "selector and phase-change alloys", "design": {"base": "Te", "second": "Ge", "second_percent": 13, "third": "Se", "third_percent": 27, "fourth": null, "fourth_percent": 0}, "nominal_atomic_percent": {"Ge": 13.0, "Se": 27.0, "Te": 60.0}, "method": "One cell of this glass, which learned potentials quenched from the melt and DFT then relaxed. One cell's values scatter about the glass's. The melts were cooled under a load, which was chosen to bring six trial glasses near their measured densities. So fast a quench leaves more disorder than a real glass has, and the composition may really crystallise or unmix. The cells were relaxed in r²SCAN+rVV10 at one k-point, without spin, first by VASP and then more tightly by our DFT code, which moved this cell's atoms by up to 0.06 Å. The density, the neighbours, the spectrum and HSE06's levels are our DFT code's, of the cells as it left them. The moduli, the formation energy and any dielectric constant are VASP's, of the cells as VASP had left them. A cell counts as relaxed if no force is over 0.15 eV/Å. A learned potential proposes how the ions follow a strain or a field, and directions in which it slides are pinned. That can leave one cell's modulus a fifth too high. The moduli are Voigt's averages, an upper bound. Neighbours are counted within 0.4 Å of the sum of their covalent radii but not across four-membered rings, and their means are over the atoms. The mean bond length averages each kind of bond's median. The formation energy is from the elements' crystals and molecules, whose runs had their own cutoff and k-meshes, with no correction. The electrons' responses are plain r²SCAN's. The spectrum is our DFT code's, of independent electrons on a 2×2×2 mesh, with the empty bands raised by HSE06's shift. Tauc's line is fitted where α is 100,000 to 400,000 per cm. The index is at 1550 nm, from that spectrum alone. The index leaves out the defects' absorption, below the Tauc gap or under 0.25 eV in r²SCAN. From that cut up to the foot of the range of Tauc's fit, or to 0.2 eV above the cut if that is higher, ε₂ is capped by a curve of Tauc's form, (1 − cut/E)², which is scaled to meet the spectrum there, so that ε₂ falls to zero with no step. That shape is a choice. The cut, and the share of ε₂ that the cap keeps, are the whole glass's. A nearly gapless cell's index can be a fifth from the others'. The gap between a cell's HSE06 levels is left out where its gap at Γ in r²SCAN+rVV10 is under 0.25 eV, as such a cell may have a lower state with spin.", "check_against_measurements": {"summary": "Against measurements on chalcogenide films and glasses, this method's mean error, and its root-mean-square error in a change, were: density 3% low and 4% (32 cases, and 1 with no value); Young's modulus 14% low and 20% (32 cases); index 7% high and 11% (18 cases); dielectric constant κ 4% high and 24% (8 cases, and 2 with no value); Tauc gap 22% low and 29% (27 cases). Over amorphous materials of all sorts, they were 1% high and 2% for 50 bond lengths, and 1% high and 13% for 53 coordination numbers. Between like materials the Tauc gap did no better than predicting no change. There were too few cases to judge dielectric constant κ. No formation energy or thermal conductivity was compared. The check didn't have the cap on the spectrum, or our DFT code's relaxation, spectra and levels, so the errors with those are untested.", "properties": {"density": {"bar": "met", "least_change_taken_as_resolved": "10%"}, "Young's modulus": {"bar": "missed, with an error in a change of 20%, against a bar of 13% and 44% for predicting no change", "least_change_taken_as_resolved": "22%"}, "refractive index": {"bar": "missed, with an error in a change of 11%, against a bar of 3.5% and 22% for predicting no change", "least_change_taken_as_resolved": "13%"}, "mean bond length": {"bar": "missed, with an error in a change of 2.7% among films, against a bar of 2% and 22% for predicting no change", "least_change_taken_as_resolved": "4%"}, "mean coordination number": {"bar": "missed, with an error in a change of 13% (15% among films), against a bar of 10% and 69% for predicting no change", "least_change_taken_as_resolved": "17%"}}, "failed": {"Tauc gap, between like materials": "an error in a change of 29%, against a bar of 9% and 24% for predicting no change"}}, "atoms_in_the_cell": {"Ge": 13, "Se": 27, "Te": 60}, "density_g_per_cm3": 5.223, "youngs_modulus_gpa": null, "mean_coordination": 2.28, "mean_bond_length_angstrom": 2.617, "formation_energy_ev_per_atom": 0.013, "refractive_index": 3.655, "tauc_gap_ev": 0.953, "bulk_modulus_gpa": null, "shear_modulus_gpa": null, "hse06_gap_between_levels_at_gamma_ev": null, "failures": ["It gave no response to a field. As VASP had left it, its gap in r²SCAN is under 0.25 eV, which is too narrow for a finite field."], "structure_from_the_learned_potential": {"cubic_cell_side_angstrom": 14.905, "positions_angstrom": {"Ge": [[10.286, 1.042, 11.057], [11.831, 14.88, 2.386], [2.603, 3.158, 12.944], [6.436, 10.969, 13.864], [7.634, 10.208, 10.655], [9.617, 9.404, 13.701], [4.448, 12.574, 1.676], [9.17, 4.73, 0.315], [11.861, 0.388, 13.636], [10.105, 6.048, 12.046], [1.618, 2.534, 1.246], [1.516, 13.73, 1.9], [9.826, 12.66, 0.042]], "Se": [[11.457, 1.705, 3.956], [10.374, 10.495, 0.797], [3.305, 14.247, 0.389], [4.513, 10.571, 0.33], [0.504, 4.641, 1.347], [9.815, 13.905, 9.976], [13.157, 0.929, 0.642], [9.202, 6.943, 10.006], [9.711, 10.707, 11.715], [11.757, 4.485, 11.53], [8.925, 6.815, 1.424], [9.66, 1.213, 13.374], [1.158, 1.595, 14.058], [8.95, 2.773, 10.204], [7.62, 13.031, 14.058], [2.744, 12.257, 3.35], [8.248, 4.922, 13.047], [7.789, 3.011, 1.205], [5.678, 11.179, 11.623], [7.2, 7.854, 10.825], [11.108, 7.578, 13.586], [7.396, 8.877, 14.329], [1.984, 5.361, 13.484], [11.516, 4.278, 0.46], [9.632, 14.321, 1.701], [11.665, 12.945, 13.493], [7.607, 11.217, 8.576]], "Te": [[11.856, 5.014, 2.926], [8.879, 6.647, 5.223], [5.696, 7.469, 7.753], [1.794, 14.187, 6.002], [0.217, 0.334, 8.049], [14.261, 5.027, 12.73], [5.862, 0.79, 5.587], [6.745, 12.89, 2.771], [11.763, 11.335, 7.693], [4.179, 0.257, 11.473], [8.954, 12.821, 5.558], [11.838, 2.727, 7.489], [5.942, 9.732, 3.904], [4.661, 10.598, 7.832], [0.402, 11.772, 6.413], [14.893, 6.926, 6.166], [7.069, 5.013, 7.258], [12.355, 13.075, 9.754], [4.993, 2.609, 13.802], [6.765, 6.647, 2.749], [2.972, 4.355, 4.346], [11.788, 5.342, 8.386], [7.677, 3.67, 3.676], [6.569, 14.869, 8.104], [2.46, 9.825, 6.222], [0.307, 8.445, 12.384], [5.589, 3.476, 9.216], [9.081, 2.142, 7.682], [0.24, 13.014, 12.219], [12.306, 8.603, 9.436], [2.702, 9.561, 11.618], [9.869, 10.325, 4.858], [0.363, 3.161, 7.049], [1.032, 9.753, 1.809], [4.55, 7.613, 5.128], [14.476, 12.235, 0.96], [0.293, 4.634, 10.064], [8.814, 1.25, 4.565], [14.051, 8.175, 0.592], [0.046, 4.334, 3.869], [5.673, 12.09, 5.385], [2.791, 7.239, 2.449], [2.161, 2.179, 10.589], [2.4, 6.388, 9.493], [4.747, 6.822, 0.62], [12.928, 1.212, 11.407], [14.854, 8.789, 8.262], [3.049, 2.471, 6.402], [0.707, 0.99, 3.134], [2.529, 11.784, 13.251], [0.628, 12.546, 9.411], [4.55, 5.324, 10.892], [11.608, 13.739, 6.096], [12.096, 6.697, 5.908], [13.472, 10.388, 11.483], [12.22, 7.8, 2.703], [4.184, 2.965, 1.585], [13.022, 12.837, 3.537], [8.335, 8.901, 6.799], [4.069, 13.944, 9.022]]}}, "structure_relaxed_by_dft": {"cubic_cell_side_angstrom": 15.055, "positions_angstrom": {"Ge": [[10.272, 1.134, 11.073], [11.955, 0.007, 2.24], [2.567, 3.349, 13.282], [6.482, 11.099, 13.984], [7.761, 10.424, 10.843], [9.644, 9.534, 13.89], [4.469, 12.74, 1.574], [9.279, 4.859, 0.394], [11.873, 0.439, 13.688], [10.18, 6.176, 12.248], [1.573, 2.5, 1.384], [1.526, 13.822, 1.842], [9.919, 12.822, 15.039]], "Se": [[11.621, 1.698, 3.874], [10.469, 10.668, 0.784], [3.296, 14.433, 0.337], [4.53, 10.724, 0.258], [0.505, 4.603, 1.626], [9.718, 14.151, 10.005], [13.213, 1.023, 0.492], [9.287, 7.044, 10.17], [9.805, 10.875, 11.932], [11.821, 4.508, 11.815], [8.862, 6.893, 1.56], [9.666, 1.26, 13.394], [1.12, 1.736, 14.266], [9.055, 2.967, 10.23], [7.642, 13.162, 14.266], [2.836, 12.372, 3.276], [8.355, 5.026, 13.256], [7.998, 3.019, 1.205], [5.758, 11.352, 11.73], [7.301, 8.059, 10.938], [11.16, 7.726, 13.775], [7.423, 9.008, 14.502], [1.886, 5.503, 13.889], [11.64, 4.451, 0.558], [9.738, 14.549, 1.579], [11.739, 13.122, 13.561], [7.92, 11.439, 8.73]], "Te": [[11.948, 5.063, 3.029], [9.125, 6.596, 5.51], [5.868, 8.016, 8.025], [1.834, 14.037, 6.097], [0.231, 14.934, 8.207], [14.151, 5.167, 12.917], [6.129, 0.395, 5.538], [6.779, 13.107, 2.629], [11.944, 11.712, 7.539], [4.328, 0.502, 11.544], [9.005, 12.95, 5.461], [11.96, 2.498, 7.552], [6.261, 9.532, 3.887], [5.351, 10.864, 8.127], [0.612, 11.494, 6.152], [0.089, 6.933, 6.083], [6.475, 5.068, 7.203], [12.176, 13.135, 9.863], [4.963, 2.765, 14.078], [6.511, 6.495, 2.413], [2.989, 4.147, 4.544], [12.109, 5.091, 8.445], [7.724, 3.657, 3.647], [6.566, 0.503, 8.234], [2.774, 9.736, 6.54], [0.34, 8.472, 12.604], [5.155, 3.589, 9.135], [9.177, 2.452, 7.649], [0.305, 13.395, 12.172], [12.64, 8.546, 9.369], [2.655, 9.724, 11.808], [9.889, 10.46, 4.769], [0.628, 3.072, 7.451], [1.177, 9.529, 1.836], [4.965, 7.629, 5.433], [14.671, 12.372, 0.843], [0.332, 4.771, 10.352], [8.983, 1.288, 4.586], [14.094, 8.204, 0.717], [0.131, 4.26, 4.16], [5.928, 12.091, 5.127], [2.796, 7.328, 2.594], [2.176, 2.437, 10.868], [2.421, 6.583, 9.77], [4.348, 6.56, 0.475], [12.909, 1.242, 11.438], [0.138, 8.836, 8.175], [3.04, 2.13, 6.539], [0.617, 0.852, 3.149], [2.525, 12.039, 13.291], [0.325, 12.422, 9.591], [4.57, 5.516, 11.083], [11.737, 13.979, 5.93], [12.308, 6.646, 6.121], [13.517, 10.147, 11.465], [12.316, 7.845, 2.841], [4.163, 2.884, 1.731], [13.189, 12.933, 3.228], [9.096, 8.869, 6.957], [3.963, 14.692, 8.946]]}}, "structure_as_vasp_had_left_it": {"cubic_cell_side_angstrom": 15.064, "positions_angstrom": {"Ge": [[10.277, 1.129, 11.076], [11.962, 0.007, 2.247], [2.567, 3.346, 13.29], [6.49, 11.102, 13.995], [7.761, 10.433, 10.848], [9.655, 9.535, 13.89], [4.475, 12.753, 1.576], [9.294, 4.861, 0.398], [11.882, 0.434, 13.695], [10.185, 6.173, 12.245], [1.57, 2.5, 1.387], [1.519, 13.826, 1.845], [9.928, 12.826, 15.044]], "Se": [[11.624, 1.699, 3.881], [10.476, 10.668, 0.781], [3.286, 14.438, 0.332], [4.542, 10.727, 0.27], [0.51, 4.612, 1.624], [9.723, 14.162, 9.997], [13.225, 1.014, 0.494], [9.288, 7.042, 10.166], [9.813, 10.882, 11.932], [11.828, 4.499, 11.815], [8.884, 6.901, 1.565], [9.671, 1.255, 13.4], [1.116, 1.734, 14.275], [9.057, 2.971, 10.24], [7.653, 13.167, 14.262], [2.839, 12.38, 3.281], [8.364, 5.025, 13.268], [8.005, 3.025, 1.212], [5.753, 11.352, 11.741], [7.303, 8.062, 10.934], [11.175, 7.727, 13.768], [7.432, 9.004, 14.502], [1.883, 5.501, 13.903], [11.657, 4.448, 0.562], [9.746, 14.555, 1.577], [11.75, 13.124, 13.564], [7.919, 11.456, 8.736]], "Te": [[11.962, 5.06, 3.04], [9.141, 6.604, 5.516], [5.86, 8.032, 8.037], [1.846, 14.038, 6.106], [0.236, 14.932, 8.216], [14.157, 5.157, 12.924], [6.133, 0.39, 5.54], [6.783, 13.135, 2.633], [11.956, 11.718, 7.534], [4.342, 0.503, 11.558], [9.02, 12.975, 5.463], [11.966, 2.509, 7.562], [6.306, 9.519, 3.908], [5.35, 10.885, 8.134], [0.613, 11.491, 6.138], [0.078, 6.934, 6.089], [6.473, 5.09, 7.208], [12.195, 13.148, 9.862], [4.966, 2.763, 14.086], [6.526, 6.504, 2.416], [2.988, 4.14, 4.539], [12.108, 5.105, 8.457], [7.73, 3.674, 3.654], [6.578, 0.532, 8.239], [2.777, 9.742, 6.551], [0.333, 8.459, 12.612], [5.154, 3.596, 9.138], [9.176, 2.465, 7.652], [0.31, 13.394, 12.195], [12.637, 8.561, 9.377], [2.659, 9.711, 11.824], [9.927, 10.487, 4.747], [0.618, 3.073, 7.452], [1.173, 9.554, 1.834], [4.959, 7.636, 5.436], [14.67, 12.368, 0.855], [0.329, 4.762, 10.35], [8.974, 1.289, 4.593], [14.109, 8.209, 0.709], [0.116, 4.268, 4.159], [5.943, 12.095, 5.13], [2.797, 7.343, 2.604], [2.178, 2.435, 10.873], [2.418, 6.588, 9.766], [4.349, 6.562, 0.485], [12.918, 1.238, 11.442], [0.126, 8.847, 8.176], [3.035, 2.121, 6.543], [0.609, 0.851, 3.155], [2.534, 12.026, 13.316], [0.308, 12.419, 9.612], [4.566, 5.526, 11.092], [11.751, 14.004, 5.933], [12.286, 6.652, 6.117], [13.531, 10.16, 11.48], [12.332, 7.847, 2.845], [4.164, 2.878, 1.74], [13.194, 12.945, 3.257], [9.073, 8.909, 6.927], [3.973, 14.71, 8.952]]}}, "notes_on_the_results": {"why_null": "Values of hse06_gap_between_levels_at_gamma_ev that aren't known to be sound are left out. Values of youngs_modulus_gpa, bulk_modulus_gpa and shear_modulus_gpa that aren't known to be sound are left out."}, "run_times": ["melt and quench on a learned NEP in LAMMPS, and an anneal on PET-MAD-S 1.6, 6 runs (100 atoms): 1,066 to 1,395 s each on 4 vCPUs (AMD EPYC).", "r²SCAN+rVV10 relaxation in our DFT code, 6 runs (100 atoms): 89 to 633 s each on 8 vCPUs (AMD EPYC, Intel Xeon).", "r²SCAN optical spectrum and HSE06 levels in our DFT code, 6 runs (100 atoms): 134 to 392 s each on 16 vCPUs (AMD EPYC, Intel Xeon)."]}